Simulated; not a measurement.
{"formula": "Mg4Zn2Al", "space_group": "R-3m", "property": "optical response and colour of a metal", "method": {"name": "r²SCAN", "program": "dft", "known_error": "In our tests on 21 metals, its reflectance near 633 nm missed the measured one by 4 percentage points in the median, but by 19 to 28 in copper, TiN and AuAl₂, and in an earlier test by 38 in VN."}, "notes": ["The spectrum is that of independent particles, without local fields or spin–orbit coupling. The free electrons' damping isn't calculated, but taken as 0.1 eV. The transitions between bands are smeared by 0.1 eV, and their lifetimes, which would smooth peaks and dips, are left out.", "A reflectance is a flat surface's at normal incidence, and the colour is that of its mirror reflection in daylight. They and ε are means over polarisations. The film is free-standing and has that mean ε, and the sunlight is AM1.5G. The sphere is far smaller than the wavelength, and a value for a range is a mean over photon energy.", "The lowest plasmon is taken as the first energy at which ε₁ rises through zero with an ε₂ under 2, or under 5 if that zero is sharp. The strongest peak of energy loss can lie far higher. Over 8 eV ε₁ often grazes zero, so the plasmon can be many eV wide, and another zero could have counted. Its energy hasn't been tested against measurement."], "values": {"unscreened_plasma_energy_of_free_electrons_eV": 6.76, "least_unscreened_plasma_energy_over_polarisations_eV": 6.37, "polarisation_of_plasmon_and_onset": "none, as they are those of the mean ε", "lowest_plasmon_eV": 11.8, "interband_onset_eV": null, "reflectance_percent": {"450 nm": 80, "550 nm": 79, "633 nm": 80, "650 nm": 80}, "permittivity_at_633_nm": {"ε1": -28, "ε2": 23}, "interband_ε2": {"0.5 eV": 84, "0.75 eV": 49, "1 eV": 45, "1.25 eV": 49, "1.5 eV": 47, "2 eV": 22, "3 eV": 8.2, "5 eV": 1.4}, "plasmonic_quality_−ε1/ε2_at_633_nm": 1.2, "colour_CIELAB": {"L*": 91, "a*": 1, "b*": 0, "C*": 1}, "sunlight_absorbed_by_an_opaque_piece_percent": 20, "daylight_through_a_10_nm_film_percent": 16, "width_of_hyperbolic_range_eV": 0.0, "absorption_of_a_small_sphere_in_water_um2_per_um3": {"400 to 700 nm": 7.7, "700 to 1350 nm": 2.3}, "mean_interband_ε2_from_800_to_2500_nm": 51}, "structure": {"cell": {"a": 4.607, "c": 22.238}, "sites": [["Mg", "6c", 0, 0, 0.1302], ["Mg", "6c", 0, 0, 0.384], ["Zn", "6c", 0, 0, 0.2543], ["Al", "3a", 0, 0, 0]], "relaxed_in": "r²SCAN", "starting_structure": "a calculated one from the Alexandria database"}, "ground_state": {"method": "r²SCAN", "program": "dft", "energy_above_hull_meV_per_atom": 94, "magnetic_order": "none"}, "notes_on_the_results": {"notes": ["The free electrons' plasma energy is 6.76 eV (6.9 across c and 6.4 along c). With the transitions between bands, the lowest plasmon lies at 11.80 eV, where the mean ε₁ rises through zero and ε₂, with the free electrons' part, is 0.21.", "The mean ε₂ of the transitions between bands is already over 1 at 0.3 eV, the lowest energy that is looked at, so no onset is given. A clear window, in which it stays under 1 just above the plasmon, is looked for only where the plasmon lies under 5 eV.", "At 633 nm, depending on the polarisation, it reflects 81% across c and 79% along c, a contrast of 2 points.", "The absorption of a small sphere of it in water has no strong, clear peak between 0.5 and 5 eV, but rises to 127 μm² per μm³ by 5 eV. The sphere's plasmon needs ε₁ near −3.5 and a small ε₂."]}, "run_times": {"this_property": ["r²SCAN single point with independent-particle optics (7 atoms, 500 k-points, 75 bands, k·p interpolation between the k-points): 55 s on 4 vCPUs (AMD EPYC)."]}}